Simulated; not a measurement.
{"material": "amorphous Hf₂Si₂O₅N₂", "defect": "holes trapped by the film itself, singly and as a closed-shell pair", "method": "These results are calculated by density functional theory, in the hybrid HSE06 unless a key names another functional. The film is modelled by 6 periodic cells, with no surface, which were chosen from 12 for a low energy, a wide gap and few dangling bonds. First the learned potential PET-MAD-S 1.6 quenched them from the melt at about 70 K/ps, with springs to keep hot anions from pairing. r²SCAN then aged each by keeping whichever of over 100 local disturbances lowered it, and r²SCAN+rVV10 relaxed it to zero stress. Plain r²SCAN then relaxed its atoms once more. Each site is one cell, with the deepest trap that was found in it at each charge. A pair can lie elsewhere than a single carrier, or switch several bonds, so U needn't be one trap's. Our plane-wave PAW DFT code relaxed each charge at fixed volume and spin, first in r²SCAN (500 eV) from distorted starts and from the neighbouring charges' structures, and then in HSE06 (450 eV) from the best of those, at Γ. Spin–orbit coupling and zero-point motion are left out. Charged cells have Kumagai and Oba's correction, and vertical levels that of Gake et al., both in our own code, with the film's dielectric constants from perturbation theory in r²SCAN, at Γ in one to three of its cells.", "known_error": "In our tests, mostly on vacancies, H and main-group guests in oxides and nitrides, a site's thermodynamic level in HSE06 moved by 0.05 eV in VASP at the same structures (root mean square), by 0.2 in a cell four times as large, and by 0.2 with 60% more starts, which moved a mean of six sites by 0.1. Most hardly moved, and a few by 1 eV or more. Those starts moved HSE06's vertical levels by 0.4 eV, and formation energies in both HSE06 and r²SCAN by 0.2, apart from two sites in Si₃N₄. Where we compared them, HSE06's gaps of such cells lay from about 1.5 eV under measured ones (SiO₂ and AlN) to about 1 over (Nb₂O₅), so whether a level near an edge is in a real film's gap isn't settled.", "check_against_measurements": "We found no measured level of an identified defect in an amorphous nitride. In HSE06, eleven vertical levels in amorphous oxides were 0.9 eV from measured absorption, photoemission and detrapping energies (root mean square), which misses our bar of 0.6, though an absorption also has the attraction that these leave out. The error in a change was 1.2 eV, against 2.1 for predicting none. HSE06's thermodynamic levels in two silicate glasses failed against redox potentials in melts: under 80% of pairs were in order, and changes were worse than predicting none. A melt compensates each charge and these cells don't, and the errors follow the defect's charge, by about 1 eV for each unit.", "definitions": "A level is the Fermi level at which two relaxed charges are equal in energy, whatever barrier lies between them. A vertical level keeps the atoms of its first charge, and has no attraction between electron and hole. Each method's edges are its own highest filled and lowest empty levels of the same cell with nothing added. They can be tail states, and they and the film's own traps can lie on the miscoordinated atoms that a fast quench leaves. U is the level at which a charge gains an electron less that at which it loses one. A carrier counts as spread if under about half of it lies in a sphere of 15 atoms' volume. So small a cell can't hold a shallow, hydrogen-like state. A state with no unpaired electron is spin-restricted. Each method has its own state of each charge, which is the lowest that it found, except that one with a spread carrier has to be 0.7 eV lower to count. Charges that weren't tried can be lower, as the film itself can trap further carriers. A bond is any contact within 0.45 Å of the covalent radii's sum that no third atom bridges at over 80°. An atom's spin or share is that in its Voronoi cell.", "charges_tried": ["+2", "+1", "0"], "site": "3 of 6", "the_host_cells_atoms_by_number_of_bonds_in_r2scan": {"Hf": {"5": 3, "6": 10, "7": 6, "8": 1}, "N": {"3": 8, "4": 12}, "O": {"2": 19, "3": 29, "4": 2}, "Si": {"4": 20}}, "structure_before_relaxing_made_from_the_r2scan_host": {"lattice_angstrom": [[11.173, -0.176, -0.069], [-0.179, 10.905, -0.076], [-0.07, -0.076, 11.481]], "positions_angstrom": {"Hf1": [9.82, 8.28, 0.69], "Hf2": [6.39, 10.63, 3.7], "Hf3": [3.21, 0.43, 2.74], "Hf4": [1.34, 8.07, 3.59], "Hf5": [1.79, 8.19, 10.33], "Hf6": [5.56, 7.29, 6.98], "Hf7": [5.02, 3.92, 2.46], "Hf8": [0.6, 6.17, 7.95], "Hf9": [10.5, 5.46, 2.31], "Hf10": [8.42, 5.91, 7.16], "Hf11": [3.77, 10.14, 5.66], "Hf12": [1.84, 3.45, 2.27], "Hf13": [9.34, 8.34, 8.86], "Hf14": [0.58, 10.73, 4.97], "Hf15": [7.4, 6.37, 3.82], "Hf16": [4.96, 10.08, 8.61], "Hf17": [9.96, 3.58, 8.81], "Hf18": [3.8, 6.68, 1.12], "Hf19": [6.39, 7.44, 10.22], "Hf20": [0.14, 4.32, 5.33], "N21": [3.0, 10.17, 9.88], "N22": [1.26, 10.11, 2.89], "N23": [10.41, 0.23, 6.31], "N24": [4.33, 10.01, 3.67], "N25": [6.77, 5.69, 5.77], "N26": [5.77, 7.52, 0.62], "N27": [3.21, 7.57, 2.92], "N28": [-0.15, 3.75, 3.24], "N29": [8.05, 8.77, 10.76], "N30": [10.16, 4.67, 6.95], "N31": [0.41, 4.94, 9.56], "N32": [5.6, 9.84, 10.6], "N33": [5.9, 3.23, 7.0], "N34": [0.13, 6.4, 4.53], "N35": [2.65, 0.86, 4.87], "N36": [6.21, 8.26, 3.45], "N37": [6.58, 3.26, 1.05], "N38": [10.32, 7.41, 7.2], "N39": [2.17, 6.42, 11.23], "N40": [5.38, 3.5, 9.83], "O41": [4.33, 7.89, 5.35], "O42": [5.39, 3.59, 4.41], "O43": [4.85, 5.0, 0.46], "O44": [5.8, 5.7, 2.91], "O45": [6.05, 0.85, 8.27], "O46": [3.55, 0.02, 7.58], "O47": [10.53, 1.79, 8.65], "O48": [4.35, 5.33, 6.32], "O49": [3.27, 4.53, 8.61], "O50": [7.12, 5.39, 10.91], "O51": [9.33, 2.32, 4.76], "O52": [8.28, 7.71, 2.04], "O53": [7.72, 0.86, 0.13], "O54": [3.26, 2.95, 6.56], "O55": [5.73, 0.74, 5.55], "O56": [3.17, 4.92, 2.18], "O57": [9.19, 3.77, 10.67], "O58": [1.89, 7.54, 8.53], "O59": [3.61, 2.39, 2.49], "O60": [2.57, 3.73, 10.94], "O61": [8.31, -0.14, 4.65], "O62": [9.6, 10.22, 8.66], "O63": [3.36, 8.66, 0.29], "O64": [2.17, 3.65, 4.31], "O65": [8.97, 2.17, 2.0], "O66": [6.62, 1.28, 2.65], "O67": [8.96, 6.23, 9.4], "O68": [0.69, 4.64, 0.92], "O69": [8.75, 5.17, 3.04], "O70": [10.76, 0.79, 3.36], "O71": [9.62, 6.13, 0.47], "O72": [10.89, 8.16, 10.39], "O73": [1.35, 1.44, 1.63], "O74": [0.79, 2.49, 5.97], "O75": [1.96, 9.22, 5.37], "O76": [1.73, 5.15, 6.59], "O77": [4.94, 7.91, 8.85], "O78": [6.12, 5.7, 8.39], "O79": [7.99, 1.48, 6.75], "O80": [5.44, 9.36, 6.83], "O81": [8.77, 7.02, 5.28], "O82": [7.54, 7.78, 7.85], "O83": [10.33, 10.18, 1.06], "O84": [6.92, 9.84, 1.54], "O85": [10.72, 8.76, 4.64], "O86": [3.07, 1.92, 9.27], "O87": [7.95, 4.03, 8.35], "O88": [1.12, 0.15, 8.35], "O89": [0.06, 7.61, 2.02], "O90": [4.17, 0.23, 1.01], "Si91": [2.61, 0.43, 8.86], "Si92": [5.66, 4.38, 5.75], "Si93": [6.31, 4.06, 8.46], "Si94": [2.3, 2.42, 5.38], "Si95": [6.02, 4.16, 11.29], "Si96": [10.72, 0.36, 7.96], "Si97": [0.38, 0.22, 2.14], "Si98": [9.03, 0.92, 5.64], "Si99": [1.39, 4.95, 10.96], "Si100": [10.34, 7.39, 5.42], "Si101": [8.78, 5.3, 10.76], "Si102": [3.14, 4.48, 7.02], "Si103": [9.96, 2.28, 3.25], "Si104": [7.15, 10.2, -0.09], "Si105": [4.07, 10.05, -0.21], "Si106": [6.72, 8.21, 1.81], "Si107": [4.5, 8.25, 3.76], "Si108": [7.47, 1.9, 1.4], "Si109": [3.61, 3.38, 9.73], "Si110": [6.37, 1.56, 6.84]}}, "gap_in_hse06_ev": 4.3, "gap_in_r2scan_ev": 3.34, "levels": [{"charges": "+2/+1", "above_valence_edge_in_hse06_ev": 0.48, "below_conduction_edge_in_hse06_ev": 3.82, "above_valence_edge_in_r2scan_ev": -0.34}, {"charges": "+1/0", "above_valence_edge_in_hse06_ev": 0.93, "below_conduction_edge_in_hse06_ev": 3.37, "above_valence_edge_in_r2scan_ev": 0.36}, {"charges": "+2/0", "above_valence_edge_in_hse06_ev": 0.71, "below_conduction_edge_in_hse06_ev": 3.6, "above_valence_edge_in_r2scan_ev": 0.01}], "vertical_levels": [{"from_charge": "+1", "to_charge": "+2", "above_valence_edge_in_hse06_ev": -0.71, "below_conduction_edge_in_hse06_ev": 5.01, "notes_on_hse06": ["Here it lies within the valence band."]}, {"from_charge": "+1", "to_charge": "0", "above_valence_edge_in_hse06_ev": 2.23, "below_conduction_edge_in_hse06_ev": 2.07}], "u_by_charge_in_hse06_ev": {"+1": 0.45}, "states_in_hse06": [{"charge": "+2", "unpaired_electrons": 0, "carriers": "bound", "lowest_of_the_charges_tried_at_fermi_levels": "below 0.48 eV", "correction_included_in_hse06_ev": 0.55, "new_bonds_between_anions": ["N26–N32 at 1.56 Å"], "trapped_pairs": [{"what": "two holes, in a new bond", "mainly_on": [{"atom": "N26", "bonds": "N at 1.56, Si at 1.80, Hf at 2.22, Hf at 2.65 Å"}, {"atom": "N32", "bonds": "N at 1.56, Si at 1.79, Si at 1.80, Hf at 2.56 Å"}]}], "other_minima": [{"uncorrected_energy_over_this_in_hse06_ev": 0.4, "unpaired_electrons": 0}], "unpaired_electrons_tried_in_either_method": [0], "starts": {"HSE06": 2, "r²SCAN": 12}, "largest_force_ev_per_angstrom": 0.016, "relaxed_positions_of_atoms_that_moved_over_0.15_angstrom": {"Hf19": [6.68, 7.24, 9.92], "N26": [5.82, 8.08, 0.31], "N29": [8.14, 8.84, 10.65], "N32": [5.58, 9.39, 11.09], "O43": [4.91, 5.23, 0.41], "O44": [5.73, 5.83, 2.83], "O45": [6.17, 0.74, 8.35], "O47": [10.7, 1.81, 8.67], "O52": [8.22, 7.56, 1.92], "O53": [7.49, 0.88, 0.06], "O63": [3.19, 8.68, 0.39], "O67": [8.79, 6.33, 9.48], "O84": [7.33, 9.89, 1.59], "Si105": [3.98, 10.01, -0.07], "Si106": [6.81, 8.34, 1.78]}}, {"charge": "+1", "unpaired_electrons": 1, "carriers": "bound", "lowest_of_the_charges_tried_at_fermi_levels": "above 0.48 eV and below 0.93 eV", "correction_included_in_hse06_ev": 0.12, "atoms_with_most_spin": [{"atom": "N26", "spin": 0.82, "bonds": "Si at 1.74, Hf at 2.22, Hf at 2.30 Å"}], "other_minima": [{"uncorrected_energy_over_this_in_hse06_ev": 0.32, "unpaired_electrons": 1}, {"uncorrected_energy_over_this_in_hse06_ev": 0.38, "unpaired_electrons": 1}, {"uncorrected_energy_over_this_in_hse06_ev": 0.47, "unpaired_electrons": 1}, {"uncorrected_energy_over_this_in_hse06_ev": 0.64, "unpaired_electrons": 1}, {"uncorrected_energy_over_this_in_hse06_ev": 2.7, "unpaired_electrons": 1}], "unpaired_electrons_tried_in_either_method": [1], "starts": {"HSE06": 7, "r²SCAN": 12}, "largest_force_ev_per_angstrom": 0.013, "relaxed_positions_of_atoms_that_moved_over_0.15_angstrom": {"Hf19": [6.55, 7.37, 9.98], "O67": [8.82, 6.32, 9.47]}}, {"charge": "0", "unpaired_electrons": 0, "lowest_of_the_charges_tried_at_fermi_levels": "above 0.93 eV", "unpaired_electrons_tried_in_either_method": [0], "starts": {"HSE06": 2, "r²SCAN": 3}, "largest_force_ev_per_angstrom": 0.014}]}